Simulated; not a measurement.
{"formula": "SnO2", "space_group": "Pa-3", "property": "electronic permittivity and Born charges", "method": {"name": "HSE06 perturbation theory, with the ions held, on the structure from r²SCAN", "program": "dft", "known_error": "In our tests of HSE06 on 19 crystals without moments, the electronic permittivity was typically 2% from the measured one, and at worst 35% too low."}, "notes": ["The indices and the reflectance, at normal incidence, hold well below the gap and above the vibrations, and the polarisability is by Clausius and Mossotti's relation.", "Tensors have x along a and y in the plane of a and b, and a Born tensor is that of the atom at its site's listed position, with a row for each direction of the field.", "The structure's stability wasn't tested in HSE06.", "The values leave out spin–orbit coupling.", "The remaining notes are on the crystal's structure and ground state.", "The gap of an oxide of Zn, Cd, In or tetravalent Sn in r²SCAN is often half the real one."], "structure": {"cell": {"a": 5.101}, "sites": [["Sn", "4a", 0, 0, 0], ["O", "8c", 0.3397, 0.3397, 0.3397]], "relaxed_in": "r²SCAN", "starting_structure": "a calculated one from the Materials Project"}, "values": {"electronic_permittivity": 4.45, "refractive_index": 2.11, "principal_refractive_indices": [2.11, 2.11, 2.11], "birefringence": 0.0, "reflectance_below_the_gap": 0.127, "electronic_polarisability_Å3_per_formula_unit": 4.24, "electronic_permittivity_tensor": [[4.45, 0, 0], [0, 4.45, 0], [0, 0, 4.45]], "born_charges_e": [{"site": "Sn", "mean": 4.46, "tensor": [[4.46, -0.26, -0.07], [-0.07, 4.46, -0.26], [-0.26, -0.07, 4.46]]}, {"site": "O", "mean": -2.23, "tensor": [[-2.23, 0.25, 0.37], [0.37, -2.23, 0.25], [0.25, 0.37, -2.23]]}]}, "measured": ["Measured on SnO2 (rutile, P42/mnm): electronic permittivity 3.92 (low temperature).", "Measured on SnO2 (rutile, P42/mnm): electronic permittivity 4.", "Measured on SnO2 (rutile, P42/mnm): electronic permittivity 3.9.", "Measured on SnO2 (P42/mnm): refractive index 1.997 (at 589 nm).", "Measured on SnO2 (rutile, P42/mnm): refractive index 2 (approximate).", "Measured on SnO2 (cassiterite, P42/mnm): size of the birefringence 0.096 (at 589 nm, mean value, natural mineral).", "Measured on SnO2 (cassiterite, P42/mnm): size of the birefringence 0.1 (single crystal, at 589 nm)."], "ground_state": {"method": "r²SCAN", "program": "dft", "energy_above_hull_meV_per_atom": 99, "magnetic_order": "none"}, "notes_on_the_results": {"notes": ["The remaining notes are on the crystal's structure and ground state.", "The crystal lies 99 meV per atom above another structure of this formula, one from the Materials Project in space group P4_2/mnm."]}, "run_times": {"this_property": ["HSE06 single point (12 atoms, 32 k-points): 9 s on 16 vCPUs (AMD EPYC).", "HSE06 DFPT permittivity and Born charges with their ground state (12 atoms, 32 k-points, 32-point k-mesh for the field's response in a reduced basis, 384-point k-mesh for the sum of the electric susceptibility, 3×3×3 k-mesh for the exact exchange in that response): 5.0 min on 16 vCPUs (AMD EPYC).", "Together these used 82 vCPU-minutes."]}}